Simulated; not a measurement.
{"formula": "KLi4NbO5", "space_group": "P-1", "property": "dielectric response", "method": {"name": "r²SCAN perturbation theory, at 0 K", "program": "dft", "known_error": "In our tests against measurements, in r²SCAN, electronic permittivities under 5, in transition metals' compounds, were typically 10% off (4 crystals), and static ones under 20 were 4% off (85, mostly measured at room temperature)."}, "notes": ["The indices and the reflectance, at normal incidence, hold well below the gap and above the vibrations, and the polarisability is by Clausius and Mossotti's relation. A single permittivity is a mean over directions, and the single index and the reflectance follow from the mean electronic permittivity. The principal indices are listed lowest first, and the birefringence is their spread.", "Tensors have x along a and y in the plane of a and b, and a Born tensor is that of the atom at its site's listed position, with a row for each direction of the field. An element's sites are numbered in the structure's order.", "The listed frequencies are harmonic, at Γ and transverse, with each degenerate set given once. Stability away from Γ wasn't calculated.", "The remaining notes are on the crystal's structure and ground state.", "In a wide-gap oxide of Ti, V, Nb, Ta, Mo or W, the gap in r²SCAN is typically 0 to 15% below the measured edge of absorption, by our tests."], "values": {"static_permittivity": 11.5, "electronic_permittivity": 3.23, "ionic_permittivity": 8.28, "refractive_index": 1.8, "principal_refractive_indices": [1.763, 1.794, 1.836], "birefringence": 0.073, "reflectance_below_the_gap": 0.081, "electronic_polarisability_Å3_per_formula_unit": 12.1, "static_permittivity_tensor": [[13.1, 1.1, -0.1], [1.1, 10.4, 0.7], [-0.1, 0.7, 11.0]], "electronic_permittivity_tensor": [[3.36, 0.04, -0.02], [0.04, 3.12, 0.02], [-0.02, 0.02, 3.21]], "born_charges_e": [{"site": "K", "mean": 1.2, "tensor": [[1.22, -0.02, -0.02], [-0.01, 1.03, 0.1], [0, 0.06, 1.36]]}, {"site": "Li1", "mean": 1.08, "tensor": [[1.17, -0.22, 0.14], [-0.09, 1.3, -0.05], [0.03, 0.09, 0.78]]}, {"site": "Li2", "mean": 0.93, "tensor": [[1.37, -0.1, 0.1], [-0.03, 0.6, -0.1], [0.04, -0.16, 0.81]]}, {"site": "Li3", "mean": 1.26, "tensor": [[1.17, 0.01, 0], [-0.02, 1.28, 0.01], [0, -0.13, 1.32]]}, {"site": "Li4", "mean": 0.92, "tensor": [[0.71, 0.26, -0.08], [0.08, 1.26, -0.02], [-0.03, 0.15, 0.78]]}, {"site": "Nb", "mean": 4.85, "tensor": [[5.44, 0.26, -0.16], [0.23, 4.35, 0.15], [-0.11, 0.2, 4.76]]}, {"site": "O1", "mean": -2.06, "tensor": [[-2.6, 0.92, 0.37], [0.74, -1.99, -0.36], [0.39, -0.37, -1.61]]}, {"site": "O2", "mean": -1.99, "tensor": [[-2.43, -0.49, -0.69], [-0.44, -1.79, -0.37], [-0.52, -0.4, -1.75]]}, {"site": "O3", "mean": -2.09, "tensor": [[-2.19, 0.32, 0.7], [0.25, -1.88, -0.04], [0.63, -0.15, -2.19]]}, {"site": "O4", "mean": -2.05, "tensor": [[-1.26, -0.06, 0.02], [-0.01, -2.3, 0.97], [-0.01, 1.06, -2.57]]}, {"site": "O5", "mean": -2.05, "tensor": [[-2.6, -0.87, -0.39], [-0.72, -1.86, -0.3], [-0.43, -0.34, -1.7]]}], "infrared_active_frequencies_cm-1": [89, 120, 145, 159, 196, 215, 246, 266, 290, 304, 328, 354, 367, 397, 408, 414, 439, 442, 460, 479, 492, 499, 508, 548, 569, 592, 624, 650, 684, 771], "permittivity_that_each_adds": [0.98, 0.5, 1.16, 0.52, 0.24, 0.13, 0.14, 0.42, 0.08, 0.31, 0.2, 0.33, 0.1, 0.26, 0.44, 0.39, 0.14, 0.06, 0.11, 0.17, 0.32, 0.07, 0.07, 0.35, 0.05, 0.23, 0.18, 0.16, 0.16, 0.03], "other_optical_frequencies_cm-1": [94, 107, 113, 117, 134, 159, 177, 223, 260, 274, 312, 316, 347, 359, 372, 374, 389, 416, 432, 444, 449, 466, 485, 499, 506, 537, 574, 583, 595, 630, 656, 680, 818], "highest_polar_longitudinal_frequency_cm-1": 816}, "structure": {"cell": {"a": 5.774, "b": 5.886, "c": 8.212, "alpha": 88.22, "beta": 79.08, "gamma": 60.74}, "sites": [["K", "2i", 0.1139, 0.237, 0.0829], ["Li", "2i", 0.0952, 0.6107, 0.4159], ["Li", "2i", 0.1603, -0.0018, 0.3788], ["Li", "2i", 0.3859, 0.6637, 0.1142], ["Li", "2i", 0.4079, 0.3956, 0.602], ["Nb", "2i", 0.3558, 0.9396, 0.6988], ["O", "2i", 0.0221, 0.8158, 0.2257], ["O", "2i", 0.2408, 0.7562, 0.553], ["O", "2i", 0.2799, 0.2351, 0.4659], ["O", "2i", 0.424, 0.7125, 0.869], ["O", "2i", 0.474, 0.1649, 0.7785]], "relaxed_in": "r²SCAN", "starting_structure": "a calculated one from the Materials Project"}, "ground_state": {"method": "r²SCAN", "program": "dft", "energy_above_hull_meV_per_atom": 0, "magnetic_order": "none"}, "notes_on_the_results": {"notes": ["Of the 8.28 that the ions add to the mean permittivity, 1.16 comes from the vibration at 145 cm⁻¹ (kinetic energy 71% K and 24% O) and 0.98 from that at 89 cm⁻¹ (82% K). The polar vibrations' mean frequency, weighted by what each adds and taken over inverse squares, is 173 cm⁻¹.", "The lowest optical vibration's kinetic energy is 82% K, and the highest one's 88% O.", "The structure's symmetry forbids piezoelectricity."]}, "run_times": {"this_property": ["r²SCAN DFPT Γ-point phonons, permittivity and Born charges with their ground state (22 atoms, 48 k-points, further k-points of its own for the field's response): 42 s on 16 vCPUs (AMD EPYC)."]}}